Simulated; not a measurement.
{"formula": "ZrNbSi", "space_group": "Pnma", "property": "relaxed structure and formation energy", "method": {"name": "r²SCAN", "program": "dft", "known_error": "On alloys and other crystals with few anions or none in our tests, it missed measured formation enthalpies by 0.05 eV per atom and volumes by 1.5% on average. Its competing phases and elements may have used one too. Put on one zero, their energies agreed within 0.13 meV per atom in nine of ten, but about one magnetic run in fifty ended in another state."}, "notes": ["A learned potential took the relaxation's first steps, and DFT finished it. No distortion of lower symmetry was looked for, except any that an order of spins or orbitals brings, so the crystal may be unstable against one.", "The hull is built from a list of measured and predicted phases of these elements, in the same method. Most of those were relaxed by a learned potential and then loosely by DFT, which in a few left the potential's cell as it was.", "In our tests the cohesive energies of 22 transition metals missed by 0.4 eV per atom on average, and a compound carries its elements' errors in proportion.", "The states at the Fermi level are averaged over about 0.1 eV.", "The formation energy is relative to ω-Zr (lower in r²SCAN than its usual form), bcc Nb and diamond Si."], "values": {"formation_energy_eV_per_atom": -0.81, "energy_above_hull_meV_per_atom": 0, "cohesive_energy_eV_per_atom": 6.41, "band_gap_eV": 0.0, "states_at_fermi_level_per_eV_per_atom": 0.56, "unenhanced_sommerfeld_coefficient_mJ_per_K2_per_mol_of_atoms": 1.33, "density_g_per_cm3": 6.5, "volume_Å3_per_atom": 18.06, "magnetic_order": "none", "dimensions_of_bonding": 3, "is_polar": false, "nearest_neighbours_Å": {"Nb–Si": 2.61, "Zr–Si": 2.78}, "neighbours": {"Zr": "5 Si (2 at 2.78, 2 at 2.83 and 1 at 2.97 Å), 6 Nb at 3.05 to 3.49 Å and 4 Zr (2 at 3.43 and 2 at 3.64 Å)", "Nb": "4 Si (2 at 2.61, 1 at 2.70 and 1 at 2.74 Å), 2 Nb at 2.77 Å and 6 Zr at 3.05 to 3.49 Å", "Si": "4 Nb (2 at 2.61, 1 at 2.70 and 1 at 2.74 Å) and 5 Zr (2 at 2.78, 2 at 2.83 and 1 at 2.97 Å)"}, "shortest_distances_of_other_pairs_Å": {"Si–Si": 3.64}, "lowest_mixture_of_other_formulas": [{"formula": "Zr2NbSi2", "space_group": "P4/mbm", "share_of_atoms": 0.833, "formation_energy_eV_per_atom": -0.91, "structure_is_from": "OQMD"}, {"formula": "Nb", "share_of_atoms": 0.167}], "energy_above_that_mixture_meV_per_atom": -51}, "structure": {"cell": {"a": 7.007, "b": 3.639, "c": 8.498}, "sites": [["Zr", "4c", 0.0461, 0.25, 0.1667], ["Nb", "4c", 0.1305, 0.25, 0.5589], ["Si", "4c", 0.2516, 0.25, 0.8605]], "relaxed_in": "r²SCAN", "before_relaxation": {"source": "a calculated one from the Open Quantum Materials Database", "space_group": "Pnma", "cell": {"a": 7.02, "b": 3.646, "c": 8.51}, "sites": [["Zr", "4c", 0.0462, 0.25, 0.1662], ["Nb", "4c", 0.131, 0.25, 0.5588], ["Si", "4c", 0.2512, 0.25, 0.86]]}}, "notes_on_the_results": {"notes": ["Another structure of this formula, one built by analogy with a form of ZrVSi, in space group P4/nmm, lies 13 meV per atom above the crystal.", "The relaxed crystal is itself among the listed phases, one from OQMD.", "No lower state came from starting with parallel or opposed spins."]}, "run_times": {"relaxation_and_ground_state": ["The learned potential PET-MAD, first guess at the structure, which DFT may not use (12 atoms): 11 s on 4 vCPUs (Intel Xeon).", "r²SCAN single point, 9 runs (12 atoms): from 7 s (168 k-points, light settings) to 39 s (168 k-points, spin-polarised, light settings) on 4 vCPUs, summing to 2.6 min.", "r²SCAN single point, 2 runs (spin-polarised, light settings): 6 s (12 atoms, 168 k-points) and 11 s (24 atoms, 90 k-points) on 16 vCPUs (AMD EPYC).", "r²SCAN single point (24 atoms, 90 k-points, spin-polarised, light settings): 3 s on one H100 GPU.", "r²SCAN relaxation (12 atoms, 168 k-points, 6 steps): 7 s on 16 vCPUs (AMD EPYC).", "r²SCAN single point with band energies (12 atoms, 216 k-points, bands at 200 k-points): 12 s on 16 vCPUs (Intel Xeon).", "Together these used 21 vCPU-minutes and 3 s of an H100."]}}